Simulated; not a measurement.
{"formula": "TmPO4", "space_group": "I4_1/amd", "property": "electric field gradients and quadrupole couplings", "method": {"name": "r²SCAN", "program": "our DFT code", "known_error": "In our tests on 74 crystals, 83 quadrupole couplings of various elements lay typically 10% from the measured ones, and within 25% four times in five, though small ones can be far off."}, "notes": ["The gradients are for atoms at rest. Vzz is the tensor's principal value of largest size. A coupling is the size of eQVzz/h, for the isotope's tabulated quadrupole moment Q (Stone, IAEA, INDC(NDS)-0833, 2021).", "Any hyperfine field from the 4f moments of Tm is left out.", "The remaining notes are on the crystal's structure and ground state.", "Tm is calculated as trivalent, with its 4f electrons held in the core, so their moment and levels are left out. Its PAW file is pslibrary's, regenerated with an added f projector that was set by agreement with VASP.", "The gap in r²SCAN is usually too narrow, but the 4f levels that are left out, above all Pr's and Tb's, can really lie inside a wide gap, and make the real one narrower still."], "caution": "The crystal's structure or ground state is in some doubt; see the notes after the results.", "values": {"sites": {"Tm": {"Vzz_1e21_V_per_m2": null}, "P": {"Vzz_1e21_V_per_m2": -0.87, "asymmetry": 0.0}, "O": {"Vzz_1e21_V_per_m2": 9.03, "asymmetry": 0.15, "Vzz_axis": "towards a neighbouring P", "isotope": "17O", "quadrupole_coupling_size_MHz": 5.59, "highest_NQR_line_MHz": 1.67}}}, "structure": {"origin_choice": 2, "cell": {"a": 6.803, "c": 5.947}, "sites": [["Tm", "4a", 0, 0.75, 0.125], ["P", "4b", 0, 0.25, 0.375], ["O", "16h", 0, 0.0735, 0.2129]], "relaxed_in": "r²SCAN", "starting_structure": "a measured one from the Crystallography Open Database"}, "ground_state": {"method": "r²SCAN", "program": "our DFT code", "energy_above_hull_meV_per_atom": 0, "magnetic_order_without_4f_moments": "none"}, "notes_on_the_results": {"notes": ["In 10²¹ V/m², Vzz comes out as −3.94 (asymmetry 0.00) at Tm. That isn't given as a value, since the 4f electrons are frozen as a round shell, which leaves out their own gradient.", "Among the atoms of O, Vzz lies along 4 different directions.", "By Löwdin's projections, O's p orbital along the axis of Vzz holds 1.55 electrons, and the two across it 1.77 each on average. These counts move charge from anions to cations, so they compare only between sites with like neighbours, and to about 0.03 electron. In our tests such counts followed large changes of a gradient, but not always those of about 10%.", "The remaining notes are on the crystal's structure and ground state.", "Learned potentials relaxed some other structures of this formula and put them higher, and DFT didn't calculate them, so one may still be lower."]}, "run_times": {"this_property": ["Our DFT code, r²SCAN single point with electric field gradients (12 atoms, 256 k-points): 6 s on 4 vCPUs (AMD EPYC).", "Our DFT code, r²SCAN single point (12 atoms, 256 k-points): 10 s on 4 vCPUs (Intel Xeon).", "Together these used 64 vCPU-seconds."]}}